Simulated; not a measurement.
{"formula": "Sn2O(CN2)", "space_group": "Pccn", "property": "point defect", "of": {"defect": "Mn on Sn's site"}, "method": {"name": "DD-RSH-CAM supercell at one k-point, with the atoms held where r²SCAN left them after a search in PBEsol, and corrected for its size", "program": "VASP 6.6.1, with our DFT code for the band gap and the permittivities, and pydefect 0.10.1 for the correction", "known_error": "Only four levels of V to Ni in semiconductors were checked, which were 0.5 eV from measured ones on average and up to 1.2."}, "notes": ["Charges from +3 to −1 were calculated, in a supercell of 96 atoms whose images lie 11.1 Å apart. There, at one mean-value k-point, away from Γ, VASP relaxed 26 defect structures with PBEsol, and then, with r²SCAN, the best at each charge that the defect held. A relaxation stops, often at its first step in the second functional, once it is predicted to gain under 4 meV more in the first or 8 meV in the second, and that gain is counted. One that runs out of steps may have up to 50 meV left. The size correction (after Kumagai and Oba) uses a static permittivity of 12 to 69 by axis.", "Where Mn has a partly filled d or f shell, its levels are less sure, since its structures and spins come from semilocal functionals, and a hybrid too can misplace such a shell.", "Only the nearest neighbours are listed, so longer bonds may be left out.", "In our tests on nine oxides of Zn, Cd or main-group metals, DD-RSH-CAM's gap was always wider than the measured one, by 0.7 eV on average. So this gap may be too wide, and levels may lie nearer one edge or both than is given.", "The remaining notes are on the crystal's structure and ground state.", "The gap in r²SCAN is typically 20 to 30% too narrow, by our tests."], "caution": "Some of these results are doubtful; see the notes after them.", "values": {"host_band_gap_eV": 2.47, "stable_charges": [0, -1], "transition_levels": [{"charges": "0/-1", "above_valence_band_eV": 2.15, "below_conduction_band_eV": 0.33}]}, "structure": {"cell": {"a": 5.46, "b": 13.506, "c": 5.561}, "sites": [["Sn", "8e", 0.0476, 0.1505, 0.4651], ["C", "4a", 0, 0, 0], ["O", "4c", 0.25, 0.25, 0.2504], ["N", "8e", 0.1231, 0.0665, 0.0874]], "relaxed_in": "r²SCAN", "starting_structure": "a calculated one from the Materials Cloud three-dimensional crystals database, as copied in the data set Massive Atomic Diversity"}, "ground_state": {"method": "r²SCAN", "program": "our DFT code", "energy_above_hull_meV_per_atom": 78, "magnetic_order": "none"}, "notes_on_the_results": {"notes": ["VASP then ran DD-RSH-CAM on four of the defect's structures and on the perfect cell, with the atoms held. Those are the states that were stable in r²SCAN or might become so, with any other spin that lay lowest in PBEsol but that neither of the two could hold, and the hybrid hasn't tested any other charge. The valence-band top is the perfect cell's highest level, moved by r²SCAN's step from its k-point to the true top, and the gap of 2.5 eV is DD-RSH-CAM's by our DFT code. These values leave out spin–orbit coupling, which hardly changes the ground state's gap. DD-RSH-CAM's share of exact exchange falls from 100% at short range to 18% at long range, which is the inverse of the crystal's electronic permittivity, and is half way between at 0.4 Å.", "As the Fermi level rises through the gap, the defect's charge goes from 0 to −1. (0/−1) lies 2.15 eV above the valence-band top and 0.33 eV below the conduction-band bottom. No positive state was found to be stable in the gap.", "Counting from the valence-band top, the study from r²SCAN's energies, in HSE06's gap of 2.0 eV, has (+1/0) at 0.22 eV; (0/−1) at 1.72 eV. That puts (+1/0) 1.77 eV and (0/−1) 0.27 eV below HSE06's conduction-band bottom.", "At a charge of 0, with five unpaired electrons and 97% of the atoms' spin on one Mn, it has 2 O at 2.03 to 2.08 Å and 2 N at 2.09 to 2.12 Å, where Sn had 2 O at 2.11 to 2.35 Å and 2 N at 2.23 to 2.42 Å, and lies 0.5 Å off the site. At a charge of −1, with four unpaired electrons and 89% of the atoms' spin on one Mn, it has 2 N at 1.98 to 2.06 Å and 2 O at 2.01 to 2.20 Å, where Sn had 2 O at 2.11 to 2.35 Å and 2 N at 2.23 to 2.42 Å, and lies 0.8 Å off the site, and one N atom has moved 0.9 Å off its site.", "In DD-RSH-CAM some of the charge is in a band at a charge of +3, so that state is left out.", "At a charge of −1, DD-RSH-CAM leaves a force of 1.1 eV/Å, net of any in the perfect cell, on an atom, so that state might gain up to some tenths of an eV by relaxing."]}, "run_times": {"this_property": ["Our DFT code, r²SCAN DFPT permittivity and Born charges with their ground state (24 atoms, 40 k-points, further k-points of its own for the field's response): 41 s on 16 vCPUs (AMD EPYC).", "Our DFT code, RPA@r²SCAN dielectric matrix at one q-point with its ground state (24 atoms, 2 k-points, 1,711 empty bands, 150 eV screening cutoff): 64 s on 16 vCPUs (AMD EPYC).", "Our DFT code, DD-RSH-CAM single point (24 atoms, 24 k-points): 2.4 min on 16 vCPUs (AMD EPYC).", "Our DFT code, DD-RSH-CAM's screened stand-in single point with band energies (24 atoms, 24 k-points, bands at 3 k-points): 3.5 min on 16 vCPUs (AMD EPYC).", "Our DFT code, r²SCAN single point (24 atoms, 24 k-points): 17 s on 4 vCPUs (AMD EPYC).", "Our DFT code, HSE06 single point with band energies (24 atoms, 24 k-points, bands at 3 k-points): 3.6 min on 16 vCPUs (AMD EPYC).", "Our DFT code, r²SCAN single point with band energies (24 atoms, 64 k-points, bands at 4 k-points): 27 s on 4 vCPUs (AMD EPYC).", "Our DFT code, r²SCAN DFPT Γ-point phonons, permittivity and Born charges with their ground state (24 atoms, 40 k-points, further k-points of its own for the field's response): 1.8 min on 16 vCPUs (AMD EPYC).", "Our DFT code, r²SCAN DFPT Γ-point phonons with their ground state (24 atoms, 168 k-points): 3.5 min on 16 vCPUs (AMD EPYC).", "pydefect, finite-size charge corrections, 28 runs: 2 to 4 s each on 4 vCPUs, summing to 80 s.", "Its runs, timed or not, include those on the perfect crystal, and the semilocal search for the defect's structures."]}}